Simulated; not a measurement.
{"step": "HCHO* → CH2* + O*", "face": "NiSi(111)", "about": "Part of a network of reactions for the thermal atomic layer deposition of NiSi on itself. The slab was cut from the crystal at rev-vdW-DF2's lattice (a = 5.156, b = 3.364, c = 5.600 Å), and is 8.2 Å thick, with its lowest 57% of atoms held and Ni and Si outermost. In rev-vdW-DF2 it had the lowest surface energy, by only 1 to 3%, of 39 endings of 9 low-index faces that aren't polar, each in its smallest cell, at chemical potentials midway between those of the film's equilibria with its two neighbouring solids. In rev-vdW-DF2's tests of this slab with Cl, CO and an adatom, a finer k-mesh than the energies' moved an energy of adsorption by up to 0.01 eV (0.8%), a wider cell (where the site was the same) by 0.009 eV (0.7%), and more held layers by 0.03 eV (2.3%), where the percentages are of those energies' mean size.", "method": "Plane-wave PAW DFT in our DFT code. rev-vdW-DF2 made the structures and vibrations, from starts that learned potentials proposed, and r²SCAN+rVV10, optB88-vdW and RPBE are single points on those structures. optB88-vdW is close kin to rev-vdW-DF2, so their agreement shows little, and RPBE has no dispersion, so it binds large fragments too weakly. A star marks what is adsorbed. Each fragment is alone in its cell on a clean face, where a film that grows is crowded and rough. Energies are electronic, with no zero-point energy unless they say so. The slab is Ni42Si48, with its lowest 51 atoms held, in a cell of 1.16 nm² by 22.5 Å, with a dipole correction. Its k-mesh is 2×2 shifted for structures and 3×3 shifted for energies, which are extrapolated from a Gaussian smearing of 0.2 eV. Each energy had a search for lower electronic states. rev-vdW-DF2's also tested for a magnet, and the other methods have spin only where it found one. Wavenumbers are with the slab held still, so by the reduced mass the stretch of a bond to one of its atoms is too low, by up to about half where that atom is much the lighter. Reactants and products are each at their lowest found, and apart, from runs that aren't among those timed here. Free molecules and solids were relaxed in rev-vdW-DF2 too, in cells and meshes of their own, and each method has one cutoff for them and the slab. Atoms count as bonded within 1.22 times the sum of their covalent radii plus 0.1 Å, and hollows of different stacking aren't told apart.", "search": "The learned potential PET-MAD began 18 scans and 40 guesses with the bonds half made, and refined the lowest, which it also tried at 24 other places. Another learned potential climbed from 32 copies of the lowest tops. DFT tried 2 of the lowest paths, and a lower one may exist. Moves between sites and conformers are taken to be faster than the step. One calculator jumped between all these structures, which is the likely cause of any warning on its trajectory's energy.", "known_errors": ["Against 15 barriers of small molecules on Ru, Rh, Ir and NiAl, derived from measurements (three are those of functionals that match molecular beams, one of them RPBE), the mean absolute error was 0.41 eV (46% of the mean size) in rev-vdW-DF2, 0.50 (55%) in r²SCAN+rVV10, 0.35 (39%) in optB88-vdW and 0.16 (18%) in RPBE. On average rev-vdW-DF2 put the 7 from the gas 0.56 eV (77%) too low, the 5 splittings on the surface 0.29 eV (31%) too low and the 3 recombinations 0.28 eV (22%) too high. In rev-vdW-DF2, 29 differences between them of over 0.2 eV (0.87 on average) were 58% off, and 86% had the right sign. So rev-vdW-DF2 missed our pass mark (0.2 eV and 25%, with differences under 50% off and 85% right in sign). RPBE met it. Trends between faces are barely tested. No measured case had a halogen, a precursor or a large ligand, or was on Mo or a silicide.", "A random 162 steps were searched again on PET-MAD alone, about three times as hard and from another seed. In rev-vdW-DF2 its top was over 0.1 eV lower (about 14% of a typical barrier) in 24, and that much higher in 11. Only 10 of the lower ones were converged saddles that lead to the products, and those were at most 0.5 eV lower.", "As a test of the program alone, VASP made r²SCAN+rVV10 single points on the same structures for 1099 steps of smaller fragments without spin. Its barriers differed from our DFT code's by a mean 0.004 eV (0.6% of their mean size), and by at most 0.03."], "outcome": "The top is a saddle that was converged on DFT's forces, with a negative curvature along its mode. DFT relaxations from its two sides gave the structures before and after it. Those could stop at 0.05 eV/Å, so either may be a shelf and no true minimum.", "top_above_the_reactants_eV": {"rev-vdW-DF2": 0.77, "r²SCAN+rVV10": 0.8, "optB88-vdW": 0.74, "RPBE": 0.86, "range": "0.12 eV, 15% of their mean size (0.06 eV without RPBE)"}, "top_above_the_free_molecule_eV": {"rev-vdW-DF2": -1.47, "r²SCAN+rVV10": -1.72, "optB88-vdW": -1.52, "RPBE": -0.75, "range": "0.97 eV, 71% of their mean size (0.25 eV without RPBE)", "signs": "agree"}, "reaction_energy_eV": {"rev-vdW-DF2": -1.08, "r²SCAN+rVV10": -1.28, "optB88-vdW": -1.09, "RPBE": -0.94, "range": "0.34 eV, 31% of their mean size (0.20 eV without RPBE)", "signs": "agree"}, "rates": {"about": "By transition-state theory, at kT/h over the highest in free energy of the top and the two sides, with no tunnelling, diffusion or count of equivalent paths. Where two fragments meet, a constant is per site, and is to be multiplied by both coverages. The adsorbate's atoms vibrate harmonically on a rigid slab, with imaginary modes and those under 50 cm⁻¹ raised to that, which understates the entropy of what is loosely bound.", "°C": [200, 300, 400], "forward": {"rev-vdW-DF2_zero_point_change_to_the_top_eV": -0.09, "rev-vdW-DF2_prefactor_over_the_top_at_300_°C_per_s": "6.4e+12", "log10_rate_constant_per_s": {"rev-vdW-DF2": [5.5, 6.8, 7.8], "r²SCAN+rVV10": [5.2, 6.5, 7.5], "optB88-vdW": [5.8, 7.1, 8.0], "RPBE": [4.5, 6.0, 7.1], "range": [1.3, 1.1, 0.9], "range_without_RPBE": [0.6, 0.6, 0.5]}}, "backward": {"rev-vdW-DF2_zero_point_change_to_the_top_eV": -0.04, "rev-vdW-DF2_prefactor_over_the_top_at_300_°C_per_s": "1.4e+13", "log10_rate_constant_per_s": {"rev-vdW-DF2": [-6.1, -2.7, -0.3], "r²SCAN+rVV10": [-8.6, -4.7, -2.0], "optB88-vdW": [-6.0, -2.6, -0.2], "RPBE": [-5.7, -2.3, 0.0], "range": [2.9, 2.4, 2.0], "range_without_RPBE": [2.6, 2.1, 1.8]}}, "from_the_gas": {"about": "Of an ideal gas that is trapped at every collision, and then either leaves or takes this step, on 15 sites a nm².", "collisions_per_site_and_s_at_10_Pa": [15000.0, 13000.0, 12000.0], "log10_chance_per_collision": {"rev-vdW-DF2": [0.0, 0.0, 0.0], "r²SCAN+rVV10": [0.0, 0.0, 0.0], "optB88-vdW": [0.0, 0.0, 0.0], "RPBE": [0.0, 0.0, 0.0], "range": [0.0, 0.0, 0.0], "range_without_RPBE": [0.0, 0.0, 0.0]}}}, "in_rev-vdW-DF2": {"apart": {"HCHO*": "C to 1 Si; O to 1 Si", "CH2*": "C to 2 Si", "O*": "O to 2 Si"}, "along_the_path": {"before": {"eV_against_the_top_on_the_structures_mesh": -0.76, "parting_C1–O4_Å": 1.43, "bonded": "C to 1 Si; O to 1 Si"}, "top": {"eV_against_the_top_on_the_structures_mesh": 0.0, "parting_C1–O4_Å": 2.04, "bonded": "C to 1 Si; O to 2 Si"}, "after": {"eV_against_the_top_on_the_structures_mesh": -1.4, "parting_C1–O4_Å": 3.01, "bonded": "C to 1 Ni and 1 Si; O to 2 Si"}}, "at_the_top": {"bonds_to_the_slab_Å": {"C1–Si(s)": [1.87], "O4–Si(s)": [1.77, 1.8]}, "own_bonds_Å": {"C1–H2": 1.1, "C1–H3": 1.09}, "bader_charge_e": -1.89, "bader_charges_e": {"C1": -0.62, "H2": 0.07, "H3": 0.08, "O4": -1.42}, "work_function_eV": {"clean": 4.92, "with_it": 4.64}, "largest_move_of_a_slab_atom_Å": 0.17, "wavenumbers_cm-1": "436i 177 229 411 457 562 621 704 925 1329 3002 3104", "structure_Å": "C1 0.00 0.00 1.58; H2 -0.75 0.70 1.98; H3 0.40 -0.68 2.34; O4 -1.39 -1.32 0.90; Si(s) 0.90 0.37 -0.01; Si(s) -2.28 -0.35 -0.29; Si(s) -0.53 -2.44 -0.22"}}, "notes": ["No barrier was sought between the gas and its adsorbed state."], "run_times": ["a search for a fragment's poses with the learned potential PET-MAD (94 atoms): 354 s on 16 vCPUs (AMD EPYC).", "a search for a step's saddles with the learned potential PET-MAD (94 atoms): 824 s on 16 vCPUs (AMD EPYC).", "rev-vdW-DF2 search for a saddle and its ends in our DFT code, with the learned potential PET-MAD choosing the steps (94 atoms): 1,168 s on 16 vCPUs (AMD EPYC).", "rev-vdW-DF2 relaxation of a slab in our DFT code (90 atoms): 40 s on 16 vCPUs (AMD EPYC).", "rev-vdW-DF2 single point on a slab in our DFT code, with a search for lower electronic states, 3 runs (90 to 94 atoms): 17 to 339 s each on 16 vCPUs (AMD EPYC).", "r²SCAN+rVV10 single point on a slab in our DFT code, with a search for lower electronic states, 2 runs (90 to 94 atoms): 106 to 186 s each on 16 vCPUs (AMD EPYC).", "optB88-vdW single point on a slab in our DFT code, with a search for lower electronic states, 2 runs (90 to 94 atoms): 37 to 54 s each on 16 vCPUs (AMD EPYC).", "RPBE single point on a slab in our DFT code, with a search for lower electronic states, 2 runs (90 to 94 atoms): 27 to 39 s each on 16 vCPUs (AMD EPYC).", "searches for saddles and their ends with a learned potential, and not DFT (94 atoms): 23 s on one shared H100.", "rev-vdW-DF2 force constants of an adsorbate by finite differences in our DFT code (94 atoms): 513 s on 16 vCPUs (AMD EPYC)."]}